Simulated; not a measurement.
{"formula": "Ca2MgZn3", "space_group": "R-3m", "property": "plasma frequency and Fermi velocity", "method": {"name": "r²SCAN", "program": "The DFT code and BoltzTraP2 26.3.1", "known_error": "In our tests on 28 metals, its plasma frequencies missed the measured ones by 13% in the median and were mostly too high, most of all in the magnets Fe and FeSn, at 1.7 and 2.6 times the measured."}, "notes": ["BoltzTraP2 interpolated the bands from 1156 irreducible k-points. The sums over the Fermi surface are at 300 K, without spin–orbit coupling. The plasma frequency is Drude's, unscreened. All electrons are taken to have one mean free path λ, which isn't calculated. Correlations that make electrons heavier are left out."], "structure": {"cell": {"a": 5.704, "c": 13.734}, "sites": [["Ca", "6c", 0, 0, 0.3768], ["Mg", "3a", 0, 0, 0], ["Zn", "9d", 0.5, 0, 0.5]], "relaxed_in": "r²SCAN", "starting_structure": "a calculated one from the Alexandria database"}, "values": {"plasma_frequency_eV": 5.55, "rms_fermi_velocity_1e5_m_per_s": 6.63, "resistivity_times_mean_free_path_1e-16_ohm_m2": 11.8, "lowest_plasma_frequency_eV": 5.25, "highest_plasma_frequency_eV": 5.7, "resistivity_times_mean_free_path_along_best_axis_1e-16_ohm_m2": 11.5, "resistivity_times_mean_free_path_along_worst_axis_1e-16_ohm_m2": 12.3}, "ground_state": {"method": "r²SCAN", "program": "dft", "energy_above_hull_meV_per_atom": 51, "magnetic_order": "none"}, "notes_on_the_results": {"notes": ["The plasma frequency is 5.70 eV in the ab plane and 5.25 along c, with a root mean square of 5.55. On their own k-mesh, these sums have 0.58 states per eV and atom at the Fermi level.", "The resistivity times λ is 11.5 × 10⁻¹⁶ Ω m² in the ab plane and 12.3 along c, with a harmonic mean of 11.8."]}, "run_times": {"this_property": ["r²SCAN single point with band energies, 2 runs (6 atoms, 7×7×7 k-mesh): 14 s (bands at 65 k-points) and 14 s (bands at 189 k-points) on 4 vCPUs (AMD EPYC).", "r²SCAN single point with band energies, 5 runs (6 atoms, 7×7×7 k-mesh): from 7 s (bands at 417 k-points) to 12 s (bands at 1,156 k-points) on 16 vCPUs (AMD EPYC), summing to 42 s.", "BoltzTraP2, band interpolation and Boltzmann transport, 4 runs (6 atoms, 6 bands): from 13 s (189 irreducible k-points) to 20 s (417 irreducible k-points) on 4 vCPUs (AMD EPYC), summing to 62 s.", "Together these used 17 vCPU-minutes."]}}